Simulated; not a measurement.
{"series": "A molecule breaks one of a surface atom's bonds (the etchant: HX; the proton's relay: none; the surface: Si(100)-(2×1), with one X on each dimer atom; the site: 1; the bond: to *Si (a back bond); the atom's end groups: X₂; the atom's bonds to the solid: 2; the earlier steps: 1 × X₂; the reacting element: Ge)", "what_changes": "the halogen X", "about": "These values are gathered from the members' own records, and the series may have further members that aren't given here. A pair of members is compared in the methods that have both. The methods disagree on it if two put it in opposite orders, each by more than any stated margin, and it's otherwise too close to tell if one is within that margin. Signs are counted likewise. A percentage is null where the mean size is within the margin. Agreement between methods doesn't show that they're right.", "quantities": [{"quantity": "the barrier from the lowest earlier minimum on the surface to the saddle, in eV", "methods_and_checks": ["Plane-wave PAW DFT on slabs in the DFT code, with no zero-point terms. A learned potential proposed the structures, r²SCAN+rVV10 converged them, and any other method is a single point on those. Where 17 saddles from the same search were set against experiments, mostly for small molecules on silicon and metals, r²SCAN+rVV10's energy from the gas was off by 0.38 eV on average (70% of their mean size), and too low in 16. Against seven measured activation energies of eliminations from silanes, halodisilanes and germanes in the gas, r²SCAN+rVV10 with zero-point terms was off by 0.18 eV on average (8%), and missed our mark on the changes between like reactions (0.28 eV off, or about 100% of their mean size). On those molecules ωB97M-V (7%) and CCSD(T) (5%) met our marks. The highest step of one atom's removal didn't predict the measured activation energies of eight whole etches of Si and SiO₂, and missed our mark. Three of those, all by halogens or their atoms, had a stage for which no path to a stable product was found, and the other five were off by 0.8 eV on average (about 80%). RPBE has no dispersion term, so can put a state that dispersion binds, as it does a large adsorbed molecule, far too high. The methods' agreement is therefore also counted without it. A value “on a cluster” is a hybrid's on the slab, corrected to the named method on a cluster that is cut from it, and so isn't independent of that hybrid's."], "members": [{"member": "F", "r²SCAN+rVV10": 1.73, "CCSD(T) on a cluster": 2.19, "HSE06-D3(BJ)": 1.91, "rev-vdW-DF2": 1.69, "RPBE": 1.67, "ωB97M-V": 2.09}, {"member": "Cl", "note": "Its own record lists a doubt. Its layer is crowded, and the value includes that strain or its relief. DFT also followed a path whose top lies 0.45 eV lower. It was passed over for a side reaction or for its product, so there may be an easier way.", "r²SCAN+rVV10": 1.64, "CCSD(T) on a cluster": 2.02, "HSE06-D3(BJ)": 1.72, "rev-vdW-DF2": 1.57, "RPBE": 2.15, "ωB97M-V on a cluster": 1.99}], "agreement": {"margin": 0.03, "all methods but CCSD(T) on a cluster and RPBE and ωB97M-V on a cluster": {"on_each_member's_sign": {"agree": 2, "disagree": 0}, "on_each_pair's_order": {"agree": 1, "disagree": 0}}, "all methods": {"on_each_member's_sign": {"agree": 2, "disagree": 0}, "on_each_pair's_order": {"agree": 0, "disagree": 1}}, "HSE06-D3(BJ) against r²SCAN+rVV10": {"on_each_member's_sign": {"agree": 2, "disagree": 0}, "on_each_pair's_order": {"agree": 1, "disagree": 0}, "mean_difference": 0.13, "mean_absolute_difference_as_percent_of_the_mean_size": 7.7, "mean_absolute_difference_in_changes_between_members_as_percent_of_their_mean_size": 111.1}, "rev-vdW-DF2 against r²SCAN+rVV10": {"on_each_member's_sign": {"agree": 2, "disagree": 0}, "on_each_pair's_order": {"agree": 1, "disagree": 0}, "mean_difference": -0.055, "mean_absolute_difference_as_percent_of_the_mean_size": 3.3, "mean_absolute_difference_in_changes_between_members_as_percent_of_their_mean_size": 33.3}, "CCSD(T) on a cluster against r²SCAN+rVV10": {"on_each_member's_sign": {"agree": 2, "disagree": 0}, "on_each_pair's_order": {"agree": 1, "disagree": 0}, "mean_difference": 0.42, "mean_absolute_difference_as_percent_of_the_mean_size": 24.9, "mean_absolute_difference_in_changes_between_members_as_percent_of_their_mean_size": 88.9}, "RPBE against r²SCAN+rVV10": {"on_each_member's_sign": {"agree": 2, "disagree": 0}, "on_each_pair's_order": {"agree": 0, "disagree": 1}, "mean_difference": 0.225, "mean_absolute_difference_as_percent_of_the_mean_size": 16.9, "mean_absolute_difference_in_changes_between_members_as_percent_of_their_mean_size": 633.3}}}, {"quantity": "the largest rise on the whole way from the reactants to the products, any desorption included, in eV", "methods_and_checks": ["Plane-wave PAW DFT on slabs in the DFT code, with no zero-point terms. A learned potential proposed the structures, r²SCAN+rVV10 converged them, and any other method is a single point on those. Where 17 saddles from the same search were set against experiments, mostly for small molecules on silicon and metals, r²SCAN+rVV10's energy from the gas was off by 0.38 eV on average (70% of their mean size), and too low in 16. Against seven measured activation energies of eliminations from silanes, halodisilanes and germanes in the gas, r²SCAN+rVV10 with zero-point terms was off by 0.18 eV on average (8%), and missed our mark on the changes between like reactions (0.28 eV off, or about 100% of their mean size). On those molecules ωB97M-V (7%) and CCSD(T) (5%) met our marks. The highest step of one atom's removal didn't predict the measured activation energies of eight whole etches of Si and SiO₂, and missed our mark. Three of those, all by halogens or their atoms, had a stage for which no path to a stable product was found, and the other five were off by 0.8 eV on average (about 80%). RPBE has no dispersion term, so can put a state that dispersion binds, as it does a large adsorbed molecule, far too high. The methods' agreement is therefore also counted without it. A value “on a cluster” is a hybrid's on the slab, corrected to the named method on a cluster that is cut from it, and so isn't independent of that hybrid's."], "members": [{"member": "F", "r²SCAN+rVV10": 1.73, "CCSD(T) on a cluster": 2.19, "HSE06-D3(BJ)": 1.91, "rev-vdW-DF2": 1.69, "RPBE": 1.75, "ωB97M-V": 2.09}, {"member": "Cl", "note": "Its own record lists a doubt. Its layer is crowded, and the value includes that strain or its relief.", "r²SCAN+rVV10": 1.64, "CCSD(T) on a cluster": 2.02, "HSE06-D3(BJ)": 1.72, "rev-vdW-DF2": 1.57, "RPBE": 2.15, "ωB97M-V on a cluster": 1.99}], "agreement": {"margin": 0.03, "all methods but CCSD(T) on a cluster and RPBE and ωB97M-V on a cluster": {"on_each_member's_sign": {"agree": 2, "disagree": 0}, "on_each_pair's_order": {"agree": 1, "disagree": 0}}, "all methods": {"on_each_member's_sign": {"agree": 2, "disagree": 0}, "on_each_pair's_order": {"agree": 0, "disagree": 1}}, "HSE06-D3(BJ) against r²SCAN+rVV10": {"on_each_member's_sign": {"agree": 2, "disagree": 0}, "on_each_pair's_order": {"agree": 1, "disagree": 0}, "mean_difference": 0.13, "mean_absolute_difference_as_percent_of_the_mean_size": 7.7, "mean_absolute_difference_in_changes_between_members_as_percent_of_their_mean_size": 111.1}, "rev-vdW-DF2 against r²SCAN+rVV10": {"on_each_member's_sign": {"agree": 2, "disagree": 0}, "on_each_pair's_order": {"agree": 1, "disagree": 0}, "mean_difference": -0.055, "mean_absolute_difference_as_percent_of_the_mean_size": 3.3, "mean_absolute_difference_in_changes_between_members_as_percent_of_their_mean_size": 33.3}, "CCSD(T) on a cluster against r²SCAN+rVV10": {"on_each_member's_sign": {"agree": 2, "disagree": 0}, "on_each_pair's_order": {"agree": 1, "disagree": 0}, "mean_difference": 0.42, "mean_absolute_difference_as_percent_of_the_mean_size": 24.9, "mean_absolute_difference_in_changes_between_members_as_percent_of_their_mean_size": 88.9}, "RPBE against r²SCAN+rVV10": {"on_each_member's_sign": {"agree": 2, "disagree": 0}, "on_each_pair's_order": {"agree": 0, "disagree": 1}, "mean_difference": 0.265, "mean_absolute_difference_as_percent_of_the_mean_size": 15.7, "mean_absolute_difference_in_changes_between_members_as_percent_of_their_mean_size": 544.4}}}, {"quantity": "the saddle's energy from the gas, in eV", "methods_and_checks": ["Plane-wave PAW DFT on slabs in the DFT code, with no zero-point terms. A learned potential proposed the structures, r²SCAN+rVV10 converged them, and any other method is a single point on those. Where 17 saddles from the same search were set against experiments, mostly for small molecules on silicon and metals, r²SCAN+rVV10's energy from the gas was off by 0.38 eV on average (70% of their mean size), and too low in 16. Against seven measured activation energies of eliminations from silanes, halodisilanes and germanes in the gas, r²SCAN+rVV10 with zero-point terms was off by 0.18 eV on average (8%), and missed our mark on the changes between like reactions (0.28 eV off, or about 100% of their mean size). On those molecules ωB97M-V (7%) and CCSD(T) (5%) met our marks. The highest step of one atom's removal didn't predict the measured activation energies of eight whole etches of Si and SiO₂, and missed our mark. Three of those, all by halogens or their atoms, had a stage for which no path to a stable product was found, and the other five were off by 0.8 eV on average (about 80%). RPBE has no dispersion term, so can put a state that dispersion binds, as it does a large adsorbed molecule, far too high. The methods' agreement is therefore also counted without it. A value “on a cluster” is a hybrid's on the slab, corrected to the named method on a cluster that is cut from it, and so isn't independent of that hybrid's."], "members": [{"member": "F", "r²SCAN+rVV10": 1.34, "CCSD(T) on a cluster": 1.85, "HSE06-D3(BJ)": 1.65, "rev-vdW-DF2": 1.4, "RPBE": 1.75, "ωB97M-V": 1.7}, {"member": "Cl", "note": "Its own record lists a doubt. Its layer is crowded, and the value includes that strain or its relief. ", "r²SCAN+rVV10": 1.38, "CCSD(T) on a cluster": 1.79, "HSE06-D3(BJ)": 1.44, "rev-vdW-DF2": 1.29, "RPBE": 2.02, "ωB97M-V on a cluster": 1.74}], "agreement": {"margin": 0.03, "all methods but CCSD(T) on a cluster and RPBE and ωB97M-V on a cluster": {"on_each_member's_sign": {"agree": 2, "disagree": 0}, "on_each_pair's_order": {"agree": 0, "disagree": 1}}, "all methods": {"on_each_member's_sign": {"agree": 2, "disagree": 0}, "on_each_pair's_order": {"agree": 0, "disagree": 1}}, "HSE06-D3(BJ) against r²SCAN+rVV10": {"on_each_member's_sign": {"agree": 2, "disagree": 0}, "on_each_pair's_order": {"agree": 0, "disagree": 1}, "mean_difference": 0.185, "mean_absolute_difference_as_percent_of_the_mean_size": 13.6, "mean_absolute_difference_in_changes_between_members_as_percent_of_their_mean_size": 625.0}, "rev-vdW-DF2 against r²SCAN+rVV10": {"on_each_member's_sign": {"agree": 2, "disagree": 0}, "on_each_pair's_order": {"agree": 0, "disagree": 1}, "mean_difference": -0.015, "mean_absolute_difference_as_percent_of_the_mean_size": 5.5, "mean_absolute_difference_in_changes_between_members_as_percent_of_their_mean_size": 375.0}, "CCSD(T) on a cluster against r²SCAN+rVV10": {"on_each_member's_sign": {"agree": 2, "disagree": 0}, "on_each_pair's_order": {"agree": 0, "disagree": 1}, "mean_difference": 0.46, "mean_absolute_difference_as_percent_of_the_mean_size": 33.8, "mean_absolute_difference_in_changes_between_members_as_percent_of_their_mean_size": 250.0}, "RPBE against r²SCAN+rVV10": {"on_each_member's_sign": {"agree": 2, "disagree": 0}, "on_each_pair's_order": {"agree": 1, "disagree": 0}, "mean_difference": 0.525, "mean_absolute_difference_as_percent_of_the_mean_size": 38.6, "mean_absolute_difference_in_changes_between_members_as_percent_of_their_mean_size": 575.0}}}, {"quantity": "the adsorption energy, in eV", "methods_and_checks": ["Plane-wave PAW DFT on slabs in the DFT code, with no zero-point terms. A learned potential proposed the structures, r²SCAN+rVV10 converged them, and any other method is a single point on those. Where 17 saddles from the same search were set against experiments, mostly for small molecules on silicon and metals, r²SCAN+rVV10's energy from the gas was off by 0.38 eV on average (70% of their mean size), and too low in 16. Against seven measured activation energies of eliminations from silanes, halodisilanes and germanes in the gas, r²SCAN+rVV10 with zero-point terms was off by 0.18 eV on average (8%), and missed our mark on the changes between like reactions (0.28 eV off, or about 100% of their mean size). On those molecules ωB97M-V (7%) and CCSD(T) (5%) met our marks. The highest step of one atom's removal didn't predict the measured activation energies of eight whole etches of Si and SiO₂, and missed our mark. Three of those, all by halogens or their atoms, had a stage for which no path to a stable product was found, and the other five were off by 0.8 eV on average (about 80%). RPBE has no dispersion term, so can put a state that dispersion binds, as it does a large adsorbed molecule, far too high. The methods' agreement is therefore also counted without it. A value “on a cluster” is a hybrid's on the slab, corrected to the named method on a cluster that is cut from it, and so isn't independent of that hybrid's."], "members": [{"member": "F", "r²SCAN+rVV10": -0.39, "CCSD(T) on a cluster": -0.34, "HSE06-D3(BJ)": -0.27, "rev-vdW-DF2": -0.29, "RPBE": 0.08, "ωB97M-V": -0.38}, {"member": "Cl", "note": "Its own record lists a doubt. Its layer is crowded, and the value includes that strain or its relief. ", "r²SCAN+rVV10": -0.27, "CCSD(T) on a cluster": -0.23, "HSE06-D3(BJ)": -0.27, "rev-vdW-DF2": -0.27, "RPBE": -0.14, "ωB97M-V on a cluster": -0.25}], "agreement": {"margin": 0.03, "all methods but CCSD(T) on a cluster and RPBE and ωB97M-V on a cluster": {"on_each_member's_sign": {"agree": 2, "disagree": 0}, "on_each_pair's_order": {"agree": 0, "disagree": 0, "too_close_to_tell": 1}}, "all methods": {"on_each_member's_sign": {"agree": 1, "disagree": 1}, "on_each_pair's_order": {"agree": 0, "disagree": 1}}, "HSE06-D3(BJ) against r²SCAN+rVV10": {"on_each_member's_sign": {"agree": 2, "disagree": 0}, "on_each_pair's_order": {"agree": 0, "disagree": 0, "too_close_to_tell": 1}, "mean_difference": 0.06, "mean_absolute_difference_as_percent_of_the_mean_size": 18.2, "mean_absolute_difference_in_changes_between_members_as_percent_of_their_mean_size": 100.0}, "rev-vdW-DF2 against r²SCAN+rVV10": {"on_each_member's_sign": {"agree": 2, "disagree": 0}, "on_each_pair's_order": {"agree": 0, "disagree": 0, "too_close_to_tell": 1}, "mean_difference": 0.05, "mean_absolute_difference_as_percent_of_the_mean_size": 15.2, "mean_absolute_difference_in_changes_between_members_as_percent_of_their_mean_size": 83.3}, "CCSD(T) on a cluster against r²SCAN+rVV10": {"on_each_member's_sign": {"agree": 2, "disagree": 0}, "on_each_pair's_order": {"agree": 1, "disagree": 0}, "mean_difference": 0.045, "mean_absolute_difference_as_percent_of_the_mean_size": 13.6, "mean_absolute_difference_in_changes_between_members_as_percent_of_their_mean_size": 8.3}, "RPBE against r²SCAN+rVV10": {"on_each_member's_sign": {"agree": 1, "disagree": 1}, "on_each_pair's_order": {"agree": 0, "disagree": 1}, "mean_difference": 0.3, "mean_absolute_difference_as_percent_of_the_mean_size": 90.9, "mean_absolute_difference_in_changes_between_members_as_percent_of_their_mean_size": 283.3}}}, {"quantity": "the reaction energy, in eV", "methods_and_checks": ["Plane-wave PAW DFT on slabs in the DFT code, with no zero-point terms. A learned potential proposed the structures, r²SCAN+rVV10 converged them, and any other method is a single point on those. Where 17 saddles from the same search were set against experiments, mostly for small molecules on silicon and metals, r²SCAN+rVV10's energy from the gas was off by 0.38 eV on average (70% of their mean size), and too low in 16. Against seven measured activation energies of eliminations from silanes, halodisilanes and germanes in the gas, r²SCAN+rVV10 with zero-point terms was off by 0.18 eV on average (8%), and missed our mark on the changes between like reactions (0.28 eV off, or about 100% of their mean size). On those molecules ωB97M-V (7%) and CCSD(T) (5%) met our marks. The highest step of one atom's removal didn't predict the measured activation energies of eight whole etches of Si and SiO₂, and missed our mark. Three of those, all by halogens or their atoms, had a stage for which no path to a stable product was found, and the other five were off by 0.8 eV on average (about 80%). RPBE has no dispersion term, so can put a state that dispersion binds, as it does a large adsorbed molecule, far too high. The methods' agreement is therefore also counted without it. A value “on a cluster” is a hybrid's on the slab, corrected to the named method on a cluster that is cut from it, and so isn't independent of that hybrid's."], "members": [{"member": "F", "r²SCAN+rVV10": -0.31, "CCSD(T) on a cluster": -0.22, "HSE06-D3(BJ)": -0.06, "rev-vdW-DF2": -0.17, "RPBE": 0.18, "ωB97M-V": -0.3}, {"member": "Cl", "note": "Its own record lists a doubt. Its layer is crowded, and the value includes that strain or its relief. This value counts from a form of the surface 0.09 eV below the prepared one in r²SCAN+rVV10. ", "r²SCAN+rVV10": -0.64, "CCSD(T) on a cluster": -0.61, "HSE06-D3(BJ)": -0.56, "rev-vdW-DF2": -0.44, "RPBE": 0.24, "ωB97M-V on a cluster": -0.68}], "agreement": {"margin": 0.03, "all methods but CCSD(T) on a cluster and RPBE and ωB97M-V on a cluster": {"on_each_member's_sign": {"agree": 2, "disagree": 0}, "on_each_pair's_order": {"agree": 1, "disagree": 0}}, "all methods": {"on_each_member's_sign": {"agree": 0, "disagree": 2}, "on_each_pair's_order": {"agree": 0, "disagree": 1}}, "HSE06-D3(BJ) against r²SCAN+rVV10": {"on_each_member's_sign": {"agree": 2, "disagree": 0}, "on_each_pair's_order": {"agree": 1, "disagree": 0}, "mean_difference": 0.165, "mean_absolute_difference_as_percent_of_the_mean_size": 34.7, "mean_absolute_difference_in_changes_between_members_as_percent_of_their_mean_size": 51.5}, "rev-vdW-DF2 against r²SCAN+rVV10": {"on_each_member's_sign": {"agree": 2, "disagree": 0}, "on_each_pair's_order": {"agree": 1, "disagree": 0}, "mean_difference": 0.17, "mean_absolute_difference_as_percent_of_the_mean_size": 35.8, "mean_absolute_difference_in_changes_between_members_as_percent_of_their_mean_size": 18.2}, "CCSD(T) on a cluster against r²SCAN+rVV10": {"on_each_member's_sign": {"agree": 2, "disagree": 0}, "on_each_pair's_order": {"agree": 1, "disagree": 0}, "mean_difference": 0.06, "mean_absolute_difference_as_percent_of_the_mean_size": 12.6, "mean_absolute_difference_in_changes_between_members_as_percent_of_their_mean_size": 18.2}, "RPBE against r²SCAN+rVV10": {"on_each_member's_sign": {"agree": 0, "disagree": 2}, "on_each_pair's_order": {"agree": 0, "disagree": 1}, "mean_difference": 0.685, "mean_absolute_difference_as_percent_of_the_mean_size": 144.2, "mean_absolute_difference_in_changes_between_members_as_percent_of_their_mean_size": 118.2}}}]}